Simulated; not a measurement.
{"formula": "FeNi2", "space_group": "Pnma", "property": "electric field gradients and quadrupole couplings", "method": {"name": "r²SCAN", "program": "our DFT code", "known_error": "In our tests on 74 crystals, none a known magnet or with a U, 83 quadrupole couplings lay typically 10% from the measured ones, but small ones can be far off, and in four salts with nearly degenerate d orbitals Fe's Mössbauer splittings were mostly 1.6 to 3 times too large."}, "notes": ["The gradients are for atoms at rest. Vzz is the tensor's principal value of largest size. A coupling is the size of eQVzz/h, for the isotope's tabulated quadrupole moment Q (Stone, IAEA, INDC(NDS)-0833, 2021). A site's number counts its element's sites in the structure's order.", "The gradients are those of the magnetic state, whose order, uneven filling of the orbitals or slight distortion can give a site a gradient or an asymmetry that the structure's symmetry forbids. Where it makes a site's atoms differ, the largest is given. An NQR line leaves out the hyperfine field of that order, which would split it.", "The remaining notes are on the crystal's structure and ground state.", "r²SCAN puts the magnetic metals Cr, Fe and Co too low in energy beside many of their compounds, so one that has been made can seem unstable, most of all where that element is among its competing phases.", "r²SCAN can give a metal moments that are too large, or that the real one lacks, and can choose the wrong order."], "caution": "Some of these results are doubtful; see the notes after them.", "structure": {"cell": {"a": 4.969, "b": 3.557, "c": 7.48}, "sites": [["Fe", "4c", 0.1411, 0.25, 0.0911], ["Ni", "4c", 0.1134, 0.25, 0.7547], ["Ni", "4c", 0.1352, 0.25, 0.419]], "relaxed_in": "r²SCAN", "starting_structure": "a calculated one from the Alexandria database"}, "values": {"sites": {"Fe": {"Vzz_1e21_V_per_m2": -0.96, "asymmetry": 0.78}, "Ni1": {"Vzz_1e21_V_per_m2": -1.41, "asymmetry": 0.74, "Vzz_axis": "at 52° to its shortest bond (to Fe)", "isotope": "61Ni", "quadrupole_coupling_size_MHz": 5.5, "highest_NQR_line_MHz": 2.99}, "Ni2": {"Vzz_1e21_V_per_m2": -2.7, "asymmetry": 0.16, "Vzz_axis": "at 28° to its shortest bond (to Fe)", "isotope": "61Ni", "quadrupole_coupling_size_MHz": 10.6, "highest_NQR_line_MHz": 5.31}}}, "ground_state": {"method": "r²SCAN", "program": "our DFT code", "energy_above_hull_meV_per_atom": 20, "magnetic_order": "ferromagnetic"}, "notes_on_the_results": {"notes": ["By Löwdin's projections, Ni1's d orbitals hold 8.81 electrons, and dxy + dx²−y² − (dxz + dyz)/2 − dz² is −0.05, with z along the axis of Vzz; Ni2's d orbitals hold 8.82 electrons, and dxy + dx²−y² − (dxz + dyz)/2 − dz² is −0.08, with z along the axis of Vzz. These counts move charge from anions to cations, so they compare only between sites with like neighbours, and to about 0.03 electron. A positive imbalance makes Vzz more positive, but uneven p orbitals, which aren't counted, often outweigh it.", "The gradient at Ni1 and Ni2 is less sure than the known error says. In our repeats of gradients over 0.3 × 10²¹ V/m² that passed our other checks, our DFT code's and VASP's sizes differed by over a quarter at 17 of 48 sites of Ni and 12 of 44 of Ir, against 4% of all others.", "At Fe, a coarser mesh of k-points may change the gradient by up to a quarter, or by 0.04 × 10²¹ V/m² where it is small."]}, "run_times": {"this_property": ["Our DFT code, r²SCAN single point with electric field gradients, 2 runs (12 atoms, spin-polarised): 38 s (700 k-points) and 1.7 min (1,404 k-points) on 16 vCPUs (AMD EPYC).", "Our DFT code, r²SCAN single point (12 atoms, 700 k-points, spin-polarised): 73 s on 16 vCPUs (AMD EPYC).", "Together these used 57 vCPU-minutes."]}}